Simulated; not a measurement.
{"property": "formation energy and charge levels of a defect in a 2D semiconductor or insulator", "host": "monolayer PdSe₂ (pentagonal)", "formula": "PdSe2", "defect": "Ag on a site of Pd", "symbol": "Ag_Pd", "series": ["Atoms on a site of Pd, in monolayer PdSe₂, with what is put in changing", "Monolayers with Ag on the site of a cation, with the host changing"], "method": "Plane-wave PAW DFT in our DFT code, on a free-standing monolayer that repeats only in its plane, with no symmetry and no vibrations. r²SCAN+rVV10 made 58 rough relaxations in a cell of 48 sites at one k-point, from different sites, remade bonds, random moves and net spins, and from the lowest neutral shapes among 120 relaxations in the learned potential PET-MAD and in another. r²SCAN+rVV10 relaxed the lowest few at each charge in the main cell of 72 sites at Γ, and HSE06, which has no dispersion here, relaxed the lowest few of those, and each charge's shape at the next. r²SCAN+rVV10 also tried HSE06's lowest. rev-vdW-DF2 relaxed only r²SCAN+rVV10's lowest, or failing that HSE06's. Each of these three functionals has its own lattice, which is held. Forces were brought under 0.025 eV/Å. The charges from −2 to +2 were tried. The screened hybrid is a single point on HSE06's structure. It is r²SCAN with a share of exact exchange that follows the sheet's calculated screening, from 7% at short range to 100% at long range. Spin–orbit coupling is only in the values that name it, which are single points with any moment along the normal. Each listed charge's lowest state in the main cell was tested by our DFT code's search for lower electronic states. A charged cell is corrected to a lone defect by our own form of the dielectric-slab correction (after Komsa and others, Phys. Rev. X 4, 031044), with r²SCAN+rVV10's static polarisabilities and the far atoms' potentials.", "lab_check_and_known_error": "This kind missed its lab check for levels, sites and ionisation energies, and passed it for the type of doping. The levels were measured by tunnelling in Mo and W dichalcogenides on substrates, while these sheets are free, and are themselves uncertain by 0.1 to 0.35 eV. With spin–orbit shifts added, HSE06's one-electron levels missed 21 measured depths by 0.30 eV on average (14% of the gap, against a mark of 10%), mostly by being shallower, and ordered 87% of clearly different pairs rightly. Its charge transition levels missed 12 by 0.29 eV (15%), the screened hybrid's by 0.27 (14%), and both ordered only 55% rightly. HSE06 had the measured type of doping in 24 of 26 cases, and the site, shape or spin in 10 of 14, some of them measured on thicker crystals, and two hosts' ionisation energies missed by 3% on average. Before doubtful measurements were set aside those were 25 of 29, 10 of 15 and, for three hosts, 6%. No formation energy was checked against a measurement. In r²SCAN+rVV10, and mostly in Mo and W dichalcogenides, a cell about twice as large moved formation energies and levels by 0.02 eV on average (under 1% of the mean energy or gap), though a shallow carrier's can move by 0.2. In that functional VASP repeated 49 formation energies to 0.02 eV on average (0.7% of their mean size), and 99 levels to under 0.01 eV (0.3% of the gap). In 59 cases from across this kind, a search with three times the starts found an HSE06 state that was over 0.1 eV lower (4% of a typical gap) at 10 of 195 charges, by up to 0.85 eV, though at none in a Mo or W dichalcogenide.", "definitions": "A defect counts as named while its guests stay near their sites and no other atom leaves its own by most of a bond. Other defects of the same atoms, such as swaps, weren't searched in full. Charge transition levels are thermodynamic, between the lowest shapes and spins found at each charge, and include the weakly screened energy of charging a sheet in vacuum. Of the band gaps, only the screened hybrid's and G₀W₀'s have that energy too, so a level just beyond another method's edge (a negative depth) can be inside a free sheet's gap. The screened hybrid's depths can be a few tenths of an eV too large, as its gap is mostly wider than G₀W₀'s and lacks spin–orbit coupling. A substrate or a dielectric would narrow the gap, and make donors and acceptors shallower. A carrier spreads over the cell if its mean weight on the outer half of the atoms is over 60% of that on all. A charge that is only such a carrier isn't counted, and a method that doesn't hold a charge has no value for its levels. A defect that is positive at mid-gap acts as a donor, and one that is negative as an acceptor, while a neutral one may still be a deep trap. There two charges are given where a level lies within 0.1 eV, and a neutral defect's spread carrier counts as given up. The screening length is 2π times the in-plane polarisability. One-electron levels are Kohn–Sham eigenvalues above that method's valence band, aligned by the far atoms with no charge correction. They're among the ten bands on either side of the last filled one, less those that spread over the cell. Without spin or spin–orbit coupling each holds two electrons. HSE06's solid reservoirs have r²SCAN+rVV10's cells, which are scaled to its own minimum unless they hold layers, chains or molecules. In a limit that is rich in one of the host's elements, the monolayer sets the other's, and no further compound is considered. A method in which the monolayer is unstable against its elements has no such limits. Heights count from the bent sheet, and nearest atoms are in Å from the defect's middle, with z along the normal. Moments are Hirshfeld's. A small v is a vacancy.", "notes": ["HSE06 suits metals poorly, so its formation energies that rest on metallic Pd are less sure, though the levels don't rest on that. In HSE06, r²SCAN+rVV10 and rev-vdW-DF2 that metal has a cohesion of about 3.0, 4.4 and 4.0 eV an atom.", "At the charge +2, r²SCAN+rVV10 didn't hold a further hole at the defect.", "At the charge -2, r²SCAN+rVV10 didn't hold a further electron at the defect."], "host_values": {"lattice_constants_Å": {"HSE06": [5.681, 5.846], "r²SCAN+rVV10": [5.642, 5.846], "rev-vdW-DF2": [5.678, 5.882]}, "bonds_in_HSE06_Å": {"Se–Se": [2.37], "Pd–Se": [2.43, 2.44]}, "band_gap_eV": {"HSE06": 2.21, "screened hybrid": 2.8, "r²SCAN+rVV10": 1.61, "rev-vdW-DF2": 1.39, "r²SCAN+rVV10 with spin–orbit coupling": 1.6, "G₀W₀ from r²SCAN, on HSE06's structure": 2.54}, "valence_band_from_the_vacuum_eV": {"HSE06": -5.97, "screened hybrid": -6.3, "r²SCAN+rVV10": -5.61, "rev-vdW-DF2": -5.6, "r²SCAN+rVV10 with spin–orbit coupling": -5.61}, "static_screening_length_in_r²SCAN+rVV10_Å": 28.5, "formation_energy_eV_per_formula_unit": {"HSE06": -1.3, "r²SCAN+rVV10": -0.51, "rev-vdW-DF2": -0.38}}, "formation_energy_when_neutral_eV": {"from fcc Ag and fcc Pd": {"HSE06": 1.6, "r²SCAN+rVV10": 1.22, "rev-vdW-DF2": 1.15}, "on the two limits": "They are lower bounds, since a guest's own compounds with the host's elements may form first, which can raise them by several eV.", "Se-rich, with Ag from fcc Ag": {"HSE06": 0.3, "r²SCAN+rVV10": 0.71, "rev-vdW-DF2": 0.77}, "Pd-rich, with Ag from fcc Ag": {"HSE06": 1.6, "r²SCAN+rVV10": 1.22, "rev-vdW-DF2": 1.15}}, "charge_with_the_Fermi_level_at_mid_gap": {"HSE06": "0", "screened hybrid": "0", "r²SCAN+rVV10": "0", "rev-vdW-DF2": "0"}, "charges_stable_within_the_gap": {"HSE06": [1, 0, -1], "screened hybrid": [1, 0, -1]}, "charge_transition_levels": [{"transition": "(+1/0)", "from_the_vacuum_eV": {"HSE06": -5.64, "screened hybrid": -5.61, "r²SCAN+rVV10": -5.46, "rev-vdW-DF2": -5.46, "r²SCAN+rVV10 with spin–orbit coupling": -5.45}, "above_the_valence_band_eV": {"HSE06": 0.33, "screened hybrid": 0.69, "r²SCAN+rVV10": 0.16, "rev-vdW-DF2": 0.14, "r²SCAN+rVV10 with spin–orbit coupling": 0.16}, "below_the_conduction_band_eV": {"HSE06": 1.88, "screened hybrid": 2.11, "r²SCAN+rVV10": 1.45, "rev-vdW-DF2": 1.25, "r²SCAN+rVV10 with spin–orbit coupling": 1.45}}, {"transition": "(0/-1)", "from_the_vacuum_eV": {"HSE06": -4.26, "screened hybrid": -4.23, "r²SCAN+rVV10": -4.14, "rev-vdW-DF2": -4.25, "r²SCAN+rVV10 with spin–orbit coupling": -4.13}, "above_the_valence_band_eV": {"HSE06": 1.72, "screened hybrid": 2.07, "r²SCAN+rVV10": 1.48, "rev-vdW-DF2": 1.35, "r²SCAN+rVV10 with spin–orbit coupling": 1.47}, "below_the_conduction_band_eV": {"HSE06": 0.5, "screened hybrid": 0.73, "r²SCAN+rVV10": 0.13, "rev-vdW-DF2": 0.04, "r²SCAN+rVV10 with spin–orbit coupling": 0.13}}], "agreement_of_the_methods": "HSE06, r²SCAN+rVV10 and rev-vdW-DF2 agree on the sign of the formation energy from the elements, and span 0.45 eV, or 28% of the largest. HSE06, screened hybrid, r²SCAN+rVV10 and rev-vdW-DF2 agree on its charge at mid-gap. From the vacuum, the 4 functionals' (+1/0) levels span 0.18 eV, or 8% of HSE06's gap. From the vacuum, the 4 functionals' (0/-1) levels span 0.12 eV, or 5% of HSE06's gap.", "states": [{"charge": 1, "method": "HSE06", "net_spin_μB": 0, "structure": "One Ag lies on a site of Pd, with 4 Se at 2.52 Å.", "Bader_charges_e": ["Ag +0.37"], "one_electron_levels_in_the_gap_eV": {"HSE06": ["0.90: empty, 73% on Se, 16% on Ag, 12% on Pd", "2.09: empty, 56% on Se, 43% on Pd"], "r²SCAN+rVV10 with spin–orbit coupling": ["0.52 (×2): empty", "1.49 (×2): empty"]}, "charge_correction_eV": 0.68, "nearest_atoms": ["Ag 0.00 0.00 0.00", "Se -0.61 2.31 0.78", "Se 0.61 -2.31 -0.79", "Se -2.30 -0.69 0.78", "Se 2.30 0.69 -0.78", "Se 3.47 -0.71 0.71", "Se -3.47 0.71 -0.72", "Se -0.62 -3.63 0.72", "Se 0.62 3.63 -0.73"]}, {"charge": 0, "method": "HSE06", "net_spin_μB": 1, "structure": "One Ag lies on a site of Pd, with 4 Se at 2.59 (×2) and 2.61 (×2) Å. The sheet bends by 0.2 Å across the cell.", "largest_moments_μB": ["Ag 0.18", "Se 0.17", "Se 0.17", "Se 0.15", "Se 0.15"], "Bader_charges_e": ["Ag +0.38"], "one_electron_levels_in_the_gap_eV": {"HSE06": ["0.60: up, filled, 74% on Se, 14% on Ag, 12% on Pd", "1.46: down, empty, 71% on Se, 18% on Ag, 11% on Pd"], "r²SCAN+rVV10 with spin–orbit coupling": ["0.63: filled", "1.00: empty"]}, "nearest_atoms": ["Ag 0.00 0.00 -0.01", "Se -0.60 2.35 0.89", "Se 0.60 -2.35 -0.90", "Se -2.30 -0.75 0.96", "Se 2.31 0.75 -0.97", "Se 3.45 -0.68 0.53", "Se -3.45 0.68 -0.53", "Se -0.59 -3.63 0.70", "Se 0.59 3.63 -0.70"]}, {"charge": -1, "method": "HSE06", "net_spin_μB": 0, "structure": "One Ag lies on a site of Pd, with 4 Se at 2.67 (×2) and 2.75 (×2) Å. The sheet bends by 0.4 Å across the cell.", "Bader_charges_e": ["Ag +0.34"], "one_electron_levels_in_the_gap_eV": {"HSE06": ["0.01: filled, 72% on Se, 26% on Pd", "0.07: filled, 73% on Se, 25% on Pd", "0.15: filled, 73% on Se, 25% on Pd", "1.10: filled, 72% on Se, 17% on Ag, 10% on Pd"], "r²SCAN+rVV10 with spin–orbit coupling": ["0.00 (×2): filled", "0.12 (×2): filled", "1.08 (×2): filled"]}, "charge_correction_eV": 0.67, "nearest_atoms": ["Ag 0.00 0.00 0.00", "Se -0.57 2.42 0.99", "Se 0.56 -2.42 -1.00", "Se -2.34 -0.81 1.19", "Se 2.33 0.82 -1.19", "Se 3.41 -0.64 0.32", "Se -3.42 0.64 -0.32", "Se -0.56 -3.62 0.70", "Se 0.55 3.63 -0.70"]}], "run_times": ["r²SCAN+rVV10 single point in our DFT code (48 atoms): 26 s on 4 vCPUs (AMD EPYC).", "r²SCAN+rVV10 rough relaxations of the search, up to eight in turn, in our DFT code, 15 runs (48 atoms): 82 to 2,484 s each on 4 vCPUs (AMD EPYC, Intel Xeon).", "relaxations with a learned potential, and not DFT (48 atoms): 9 s on one shared H100.", "relaxations with the learned potential PET-MAD, and not DFT (48 atoms): 86 s on 16 vCPUs (AMD EPYC).", "r²SCAN+rVV10 single point in our DFT code, 5 runs (72 atoms): 30 to 63 s each on 16 vCPUs (AMD EPYC, Intel Xeon).", "r²SCAN+rVV10 relaxation in our DFT code, 6 runs (72 atoms): 59 to 334 s each on 16 vCPUs (AMD EPYC, Intel Xeon).", "HSE06 single point in our DFT code (72 atoms): 16 s on one H200.", "HSE06 relaxation in our DFT code, 5 runs (72 atoms): 10 to 13 s each on one H200.", "HSE06 search for a lower electronic state in our DFT code, 3 runs (72 atoms): 23 to 32 s each on one H200.", "r²SCAN+rVV10 search for a lower electronic state in our DFT code, 3 runs (72 atoms): 123 to 209 s each on 16 vCPUs (AMD EPYC, Intel Xeon).", "screened hybrid single point in our DFT code (72 atoms): 26 s on one H200.", "screened hybrid single point with a search for a lower electronic state in our DFT code, 3 runs (72 atoms): 33 to 61 s each on one H200.", "rev-vdW-DF2 single point in our DFT code (72 atoms): 23 s on 16 vCPUs (AMD EPYC).", "rev-vdW-DF2 relaxation with a search for a lower electronic state in our DFT code, 3 runs (72 atoms): 43 to 108 s each on 16 vCPUs (AMD EPYC, Intel Xeon).", "r²SCAN+rVV10 spin–orbit single point in our DFT code (72 atoms): 11 s on one H200.", "r²SCAN+rVV10 spin–orbit single point with a search for a lower electronic state in our DFT code, 3 runs (72 atoms): 15 to 21 s each on one H200."]}